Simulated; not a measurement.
{"formula": "Sr2CaGaO", "space_group": "P4/mmm", "property": "magnetic moments under pressure", "method": {"name": "r²SCAN+rVV10, from cells of slightly less and more volume with the shape and atoms relaxed, at 0 K", "program": "dft", "known_error": "In our tests of r²SCAN on three strongly magnetic metals, the net moment's fall with pressure was within 12% of the measured one in two of them, but three times too small in YFe₂, and in 29 crystals whose d ln m/d ln V was 1 or more, another meta-GGA found no magnetic order in half, and typically differed by a factor of two in the rest."}, "caution": "The crystal's structure or ground state is in some doubt; see the notes after the results.", "structure": {"cell": {"a": 5.192, "c": 4.615}, "sites": [["Sr", "2e", 0, 0.5, 0.5], ["Ca", "1a", 0, 0, 0], ["Ga", "1c", 0.5, 0.5, 0], ["O", "1b", 0, 0, 0.5]], "relaxed_in": "r²SCAN+rVV10", "starting_structure": "a calculated one from the Alexandria database"}, "values": {"log_moment_slope_with_log_volume": -0.05, "hydrostatic_bulk_modulus_GPa": 47.0}, "ground_state": {"method": "r²SCAN+rVV10", "program": "dft", "energy_above_hull_meV_per_atom": 70, "magnetic_order": "antiferromagnetic"}, "notes_on_the_results": {"notes": ["With 2% less and more volume (steps of 0.02 in ln V), and the shape and atoms relaxed, in the same magnetic order, the pressure changes by +0.98 and −0.90 GPa, which is a bulk modulus of 47.0 GPa. Each 1% of volume changes a by 0.40% and c by 0.20%.", "The integral of the spin density's size, which is 0.10 μB per atom, changes by +0.22% when squeezed and by +0.02% when stretched, so d ln m/d ln V is −0.05.", "The remaining notes are on the crystal's structure and ground state.", "Only some starts reach its moments, and DFT often gives such a metal moments that the real one lacks, so this one's may not be real."]}, "run_times": {"this_property": ["r²SCAN+rVV10 relaxation in a fixed cell, 5 runs (10 atoms, 384 k-points, spin-polarised, 1 step): 15 to 28 s each on 16 vCPUs (Intel Xeon), summing to 1.8 min."]}}